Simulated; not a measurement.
{"material": "Sb(0001) on Pd₂Si(0001) (Fe₂P structure)", "family": "metal films on silicides and a germanide", "design": {"metal": "Sb(0001)", "substrate": "Pd2Si(0001)"}, "interface": "Sb(0001) on Pd₂Si(0001) (Fe₂P structure)", "metal_structure": "α-arsenic", "model": "A clean film on a clean face, at 0 K. It is strained to a common cell with at least six of its atoms to a layer, and never to a smaller one or a multiple of that, even where the two lattices match, so it usually meets the face at many different sites. The work of adhesion is the work to part them, or twice the metal's surface energy if that is less. The contact angle follows from it by the Young–Dupré equation.", "method": "r²SCAN+rVV10 with PAW at 450 eV, in the DFT code. The learned potential PET-MAD searched for the face's reconstruction and the film's placing, and DFT relaxed the lowest that it found, with the ceramic's lower half held and the film's outer layers rigid. There is no dipole correction. Each material's crystal and surface energy, and an insulator's band edges, were calculated once beforehand, and aren't among this design's timed runs.", "check_against_measurements": {"summary": "No measurement of wetting was found for these crystals, so the values are unchecked. On insulating oxides and halides, the same method's changes were 0.73 J/m² off, against 0.84 for predicting none.", "properties": {}}, "work_of_adhesion_J_per_m2": 0.6, "work_to_part_J_per_m2": 1.21, "work_to_part_before_sides_relax_J_per_m2": 1.35, "work_to_part_by_PET_MAD_J_per_m2": 0.94, "given_back_as_sides_relax_J_per_m2": {"film": 0.06, "ceramic": 0.08}, "contact_angle_degrees": 0, "metal_surface_energy_J_per_m2": 0.3, "ceramic_surface_energy_mean_of_both_faces_J_per_m2": 1.91, "first_layer_above_highest_ceramic_atom_angstrom": 2.21, "first_layer_to_nearest_ceramic_atom": {"Sb–Pd": {"least_angstrom": 2.65, "mean_angstrom": 2.7, "film_atoms": 7, "film_atoms_near_the_least": 7, "near_means_within_angstrom": 0.35}, "Sb–Si": {"least_angstrom": 2.83, "mean_angstrom": 3.28, "film_atoms": 7, "film_atoms_near_the_least": 3, "near_means_within_angstrom": 0.35}}, "in_the_top_angstrom_of_a_cell_of_the_bare_face": "1 Si and 3 Pd", "area_angstrom2": 108.4, "film_principal_strains": [-0.0228, -0.0228], "angle_as_laid_between_film_shortest_in_plane_bond_and_face_shortest_repeat_degrees": 10.9, "k_mesh": [3, 3, 1], "crystals": ["Pd₂Si is indexed in P-62m, with a = 6.460 Å, c = 3.479 Å, as DFT relaxed it. It started from the Crystallography Open Database's entry 9017376, which PET-MAD relaxed first.", "Sb is indexed in R-3m, with a = 4.328 Å, c = 11.344 Å, as DFT relaxed it. It started from the Crystallography Open Database's entry 9009655, which PET-MAD relaxed first."], "structure_relaxed_by_PET_MAD": {"cell_angstrom": [[0.0, -11.189, 0.0], [9.69, -5.595, 0.0], [0.0, 0.0, 31.28]], "elements": ["Pd", "Pd", "Pd", "Pd", "Pd", "Pd", "Pd", "Pd", "Pd", "Si", "Si", "Si", "Si", "Si", "Si", "Pd", "Pd", "Pd", "Pd", "Pd", "Pd", "Pd", "Pd", "Pd", "Si", "Si", "Si", "Pd", "Pd", "Pd", "Pd", "Pd", "Pd", "Pd", "Pd", "Pd", "Si", "Si", "Si", "Si", "Si", "Si", "Pd", "Pd", "Pd", "Pd", "Pd", "Pd", "Pd", "Pd", "Pd", "Si", "Si", "Si", "Pd", "Pd", "Pd", "Pd", "Pd", "Pd", "Pd", "Pd", "Pd", "Si", "Si", "Si", "Si", "Si", "Si", "Pd", "Pd", "Pd", "Pd", "Pd", "Pd", "Pd", "Pd", "Pd", "Si", "Si", "Si", "Sb", "Sb", "Sb", "Sb", "Sb", "Sb", "Sb", "Sb", "Sb", "Sb", "Sb", "Sb", "Sb", "Sb", "Sb", "Sb", "Sb", "Sb", "Sb", "Sb", "Sb", "Sb", "Sb", "Sb", "Sb", "Sb", "Sb", "Sb", "Sb", "Sb", "Sb", "Sb", "Sb", "Sb", "Sb", "Sb", "Sb", "Sb", "Sb", "Sb", "Sb", "Sb"], "positions_angstrom": [[4.684, -11.189, 5.5], [1.454, -5.594, 5.5], [7.914, -5.594, 5.5], [0.887, -9.653, 5.502], [7.347, -9.653, 5.502], [4.117, -4.058, 5.502], [4.117, -7.134, 5.5], [0.887, -1.539, 5.5], [7.347, -12.729, 5.5], [9.69, -13.056, 5.772], [6.46, -7.461, 5.772], [3.23, -1.866, 5.772], [3.228, -9.325, 5.774], [9.688, -9.325, 5.774], [6.458, -3.73, 5.774], [2.514, -11.192, 7.216], [8.974, -11.192, 7.216], [5.744, -5.597, 7.216], [1.972, -7.772, 7.216], [8.432, -7.772, 7.216], [5.202, -13.367, 7.216], [5.201, -9.013, 7.217], [1.971, -3.418, 7.217], [8.431, -14.608, 7.217], [6.459, -11.19, 7.144], [3.229, -5.596, 7.144], [9.689, -5.596, 7.144], [4.75, -11.19, 8.963], [1.52, -5.595, 8.963], [7.981, -5.595, 8.963], [0.855, -9.709, 8.963], [7.315, -9.709, 8.963], [4.085, -4.114, 8.963], [4.085, -7.076, 8.963], [0.855, -1.481, 8.963], [7.315, -12.67, 8.963], [0.0, -7.46, 8.963], [6.46, -7.46, 8.963], [3.23, -1.865, 8.963], [3.23, -9.325, 8.963], [0.0, -3.73, 8.963], [6.46, -3.73, 8.963], [2.548, -11.209, 10.697], [8.987, -11.137, 10.722], [5.798, -5.614, 10.739], [2.002, -7.806, 10.713], [8.377, -7.803, 10.744], [5.18, -13.402, 10.696], [5.202, -8.958, 10.736], [1.958, -3.384, 10.697], [8.374, -14.623, 10.717], [6.47, -11.152, 10.714], [3.261, -5.619, 10.712], [-0.043, -0.022, 10.715], [4.752, -11.196, 12.42], [1.512, -5.596, 12.406], [7.955, -5.619, 12.571], [0.858, -9.707, 12.394], [7.297, -9.676, 12.574], [4.082, -4.12, 12.432], [4.12, -7.086, 12.552], [0.85, -1.487, 12.435], [7.311, -12.683, 12.41], [-0.002, -7.462, 12.532], [6.46, -7.459, 12.708], [3.227, -1.87, 12.532], [3.235, -9.318, 12.558], [9.673, -9.332, 12.594], [6.463, -3.74, 12.586], [2.499, -11.165, 14.119], [8.984, -11.274, 14.167], [5.645, -5.479, 14.318], [1.914, -7.765, 14.158], [8.59, -7.761, 14.321], [5.212, -13.364, 14.132], [5.101, -9.173, 14.315], [1.968, -3.45, 14.132], [8.504, -14.555, 14.171], [6.446, -11.264, 14.223], [3.164, -5.574, 14.22], [9.756, -5.559, 14.222], [3.646, -10.648, 16.462], [5.095, -3.509, 16.445], [6.432, -7.492, 16.156], [9.194, -15.436, 16.65], [7.868, -11.523, 16.636], [10.554, -8.341, 16.452], [2.242, -6.739, 16.643], [6.008, -9.808, 18.042], [7.275, -13.886, 18.212], [8.65, -6.718, 18.043], [1.849, -9.167, 18.215], [10.17, -10.638, 18.205], [3.201, -1.906, 18.057], [4.648, -5.97, 18.045], [1.35, -0.314, 20.489], [2.734, -4.31, 20.489], [4.118, -8.307, 20.489], [6.887, -5.11, 20.489], [5.503, -12.303, 20.489], [8.271, -9.106, 20.489], [9.656, -13.102, 20.489], [3.657, -10.704, 21.999], [5.041, -3.511, 21.999], [6.426, -7.507, 21.999], [9.194, -15.5, 21.999], [7.81, -11.504, 21.999], [10.578, -8.307, 21.999], [2.272, -6.708, 21.999], [5.964, -9.905, 24.27], [7.348, -13.901, 24.27], [8.733, -6.708, 24.27], [1.811, -9.106, 24.27], [10.117, -10.704, 24.27], [3.195, -1.913, 24.27], [4.58, -5.909, 24.27], [1.35, -0.314, 25.78], [2.734, -4.31, 25.78], [4.118, -8.307, 25.78], [6.887, -5.11, 25.78], [5.503, -12.303, 25.78], [8.271, -9.106, 25.78], [9.656, -13.102, 25.78]]}, "structure_relaxed_by_DFT": {"cell_angstrom": [[0.0, -11.189, 0.0], [9.69, -5.595, 0.0], [0.0, 0.0, 31.28]], "elements": ["Pd", "Pd", "Pd", "Pd", "Pd", "Pd", "Pd", "Pd", "Pd", "Si", "Si", "Si", "Si", "Si", "Si", "Pd", "Pd", "Pd", "Pd", "Pd", "Pd", "Pd", "Pd", "Pd", "Si", "Si", "Si", "Pd", "Pd", "Pd", "Pd", "Pd", "Pd", "Pd", "Pd", "Pd", "Si", "Si", "Si", "Si", "Si", "Si", "Pd", "Pd", "Pd", "Pd", "Pd", "Pd", "Pd", "Pd", "Pd", "Si", "Si", "Si", "Pd", "Pd", "Pd", "Pd", "Pd", "Pd", "Pd", "Pd", "Pd", "Si", "Si", "Si", "Si", "Si", "Si", "Pd", "Pd", "Pd", "Pd", "Pd", "Pd", "Pd", "Pd", "Pd", "Si", "Si", "Si", "Sb", "Sb", "Sb", "Sb", "Sb", "Sb", "Sb", "Sb", "Sb", "Sb", "Sb", "Sb", "Sb", "Sb", "Sb", "Sb", "Sb", "Sb", "Sb", "Sb", "Sb", "Sb", "Sb", "Sb", "Sb", "Sb", "Sb", "Sb", "Sb", "Sb", "Sb", "Sb", "Sb", "Sb", "Sb", "Sb", "Sb", "Sb", "Sb", "Sb", "Sb", "Sb"], "positions_angstrom": [[4.684, -11.189, 5.5], [1.454, -5.594, 5.5], [7.914, -5.594, 5.5], [0.887, -9.653, 5.502], [7.347, -9.653, 5.502], [4.117, -4.058, 5.502], [4.117, -7.134, 5.5], [0.887, -1.539, 5.5], [7.347, -12.729, 5.5], [9.69, -13.056, 5.772], [6.46, -7.461, 5.772], [3.23, -1.866, 5.772], [3.228, -9.325, 5.774], [9.688, -9.325, 5.774], [6.458, -3.73, 5.774], [2.514, -11.192, 7.216], [8.974, -11.192, 7.216], [5.744, -5.597, 7.216], [1.972, -7.772, 7.216], [8.432, -7.772, 7.216], [5.202, -13.367, 7.216], [5.201, -9.013, 7.217], [1.971, -3.418, 7.217], [8.431, -14.608, 7.217], [6.459, -11.19, 7.144], [3.229, -5.596, 7.144], [9.689, -5.596, 7.144], [4.75, -11.19, 8.963], [1.52, -5.595, 8.963], [7.981, -5.595, 8.963], [0.855, -9.709, 8.963], [7.315, -9.709, 8.963], [4.085, -4.114, 8.963], [4.085, -7.076, 8.963], [0.855, -1.481, 8.963], [7.315, -12.67, 8.963], [0.0, -7.46, 8.963], [6.46, -7.46, 8.963], [3.23, -1.865, 8.963], [3.23, -9.325, 8.963], [0.0, -3.73, 8.963], [6.46, -3.73, 8.963], [2.545, -11.204, 10.688], [8.988, -11.153, 10.699], [5.786, -5.607, 10.716], [1.994, -7.806, 10.695], [8.398, -7.804, 10.718], [5.179, -13.395, 10.686], [5.192, -8.973, 10.714], [1.962, -3.387, 10.688], [8.387, -14.614, 10.698], [6.465, -11.165, 10.704], [3.249, -5.612, 10.703], [-0.027, -0.013, 10.705], [4.746, -11.199, 12.413], [1.505, -5.601, 12.393], [7.96, -5.623, 12.516], [0.857, -9.702, 12.39], [7.296, -9.681, 12.516], [4.082, -4.116, 12.418], [4.114, -7.083, 12.506], [0.856, -1.487, 12.421], [7.315, -12.684, 12.396], [-0.005, -7.463, 12.512], [6.458, -7.46, 12.558], [3.227, -1.87, 12.522], [3.231, -9.313, 12.512], [9.669, -9.334, 12.526], [6.47, -3.744, 12.525], [2.489, -11.148, 14.1], [8.953, -11.249, 14.135], [5.655, -5.502, 14.256], [1.938, -7.743, 14.131], [8.563, -7.758, 14.258], [5.24, -13.371, 14.106], [5.131, -9.148, 14.254], [1.949, -3.467, 14.104], [8.492, -14.591, 14.137], [6.449, -11.256, 14.203], [3.172, -5.572, 14.202], [9.745, -5.568, 14.203], [3.636, -10.67, 16.441], [5.085, -3.488, 16.421], [6.434, -7.487, 16.115], [9.183, -15.412, 16.636], [7.89, -11.517, 16.626], [10.576, -8.337, 16.427], [2.23, -6.758, 16.634], [5.989, -9.818, 17.992], [7.258, -13.878, 18.192], [8.67, -6.722, 17.993], [1.852, -9.183, 18.198], [10.183, -10.625, 18.186], [3.201, -1.907, 18.038], [4.644, -5.947, 17.995], [1.352, -0.312, 20.464], [2.736, -4.308, 20.464], [4.12, -8.304, 20.464], [6.889, -5.107, 20.464], [5.505, -12.3, 20.464], [8.274, -9.103, 20.464], [9.658, -13.1, 20.464], [3.659, -10.702, 21.975], [5.043, -3.509, 21.975], [6.428, -7.505, 21.975], [9.196, -15.497, 21.975], [7.812, -11.501, 21.975], [10.581, -8.304, 21.975], [2.275, -6.706, 21.975], [5.966, -9.903, 24.246], [7.351, -13.899, 24.246], [8.735, -6.706, 24.246], [1.813, -9.103, 24.246], [10.119, -10.702, 24.246], [3.198, -1.91, 24.246], [4.582, -5.906, 24.246], [1.352, -0.312, 25.756], [2.736, -4.308, 25.756], [4.12, -8.304, 25.756], [6.889, -5.107, 25.756], [5.505, -12.3, 25.756], [8.274, -9.103, 25.756], [9.658, -13.1, 25.756]]}, "work_of_adhesion_is_capped": "The calculated work to part is larger than the metal's own work of cohesion, so the work of adhesion is the latter. The work to part is the interface's, and a margin of under about 0.1 J/m² doesn't settle which would break first.", "run_times": ["search of a film's placings with PET-MAD (123 atoms): 77 s on 16 vCPUs (AMD EPYC).", "r²SCAN+rVV10 relaxation of a slab, 5 runs (42 to 123 atoms): 32 to 636 s each on 16 vCPUs (AMD EPYC, Intel Xeon)."]}